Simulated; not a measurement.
{"formula": "Mg8RhBi2", "space_group": "C2/m", "property": "Bader charges", "method": {"name": "r²SCAN, with Bader's analysis of the density", "program": "our DFT code", "known_error": "In our tests on over 100 crystals, our DFT code's and VASP's mean charges of an element differed by 0.01 e in the median, and by about 0.3 e at most, in perchlorates, where our DFT code's match a calculation with all the electrons."}, "notes": ["Sites are numbered by element in the order of the structure's list, and are given only where an element's atoms differ by 0.05 e or more.", "A Bader charge is not an oxidation state: in a salt it's usually smaller, and in an alloy it also counts how the atoms share the space.", "Our own script averages the atoms' charges, and gives any maximum of the density on a bond between two like atoms of a non-metal or metalloid to those atoms.", "Electrons between the atoms, as in an electride, count as an atom's unless the density has a maximum there.", "The values leave out spin–orbit coupling."], "structure": {"cell": {"a": 17.007, "b": 4.662, "c": 6.859, "beta": 112.62}, "sites": [["Mg", "4i", 0.0804, 0, 0.4149], ["Mg", "4i", 0.1417, 0, 0.9297], ["Mg", "4i", 0.3354, 0, 0.7617], ["Mg", "4i", 0.477, 0, 0.1865], ["Rh", "2a", 0, 0, 0], ["Bi", "4i", 0.3129, 0, 0.3093]], "relaxed_in": "r²SCAN", "starting_structure": "a calculated one from the Alexandria database"}, "values": {"mean_charges_e": {"Mg": 1.35, "Rh": -5.91, "Bi": -2.43}, "charges_of_unlike_sites_e": {"Mg1": 1.24, "Mg2": 1.43, "Mg3": 1.3, "Mg4": 1.42}, "mean_basin_volumes_Å3": {"Mg": 9.3, "Rh": 66.4, "Bi": 55.0}}, "ground_state": {"method": "r²SCAN", "program": "our DFT code", "energy_above_hull_meV_per_atom": 88, "magnetic_order": "none"}, "run_times": {"this_property": ["Our DFT code, r²SCAN single point with Bader charges (11 atoms, 384 k-points): 20 s on 16 vCPUs (AMD EPYC)."]}}